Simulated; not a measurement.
{"formula": "CdIn4P4Se", "space_group": "R3m", "property": "piezoelectric response", "method": {"name": "r²SCAN+rVV10, from the Berry phases and stresses of strained cells, the Born charges and the vibrations at Γ, at 0 K, with the response to a field in r²SCAN", "program": "dft", "known_error": "In our tests of r²SCAN on three crystals like wurtzite, d₃₃ was 2 to 20% from the measured one, and a soft crystal's coefficients, or those whose electrons' and atoms' parts largely cancel, can be much further off."}, "notes": ["The coefficients are the independent ones of one domain, in Voigt's notation, with x along a and y in the plane of a and b. e is for a held strain, and d for a free crystal."], "caution": "Some of these results are doubtful; see the notes after them.", "values": {"largest_longitudinal_e_C_per_m2": 0.11, "largest_longitudinal_d_pC_per_N": 1.3, "largest_shear_d_pC_per_N": 2.3, "size_of_hydrostatic_d_pC_per_N": 0.1, "largest_longitudinal_g_mV_m_per_N": 12.3, "largest_thickness_coupling_k2_percent": 0.1, "largest_shear_thickness_coupling_k2_percent": 0.2, "largest_clamped_film_e31f_C_per_m2": 0.09, "largest_harvesting_figure_GPa": 0.1, "e_C_per_m2": {"e15": -0.05, "e22": -0.07, "e31": -0.06, "e33": 0.11}, "d_pC_per_N": {"d15": -1.6, "d22": -0.8, "d31": -0.7, "d33": 1.3}, "elastic_constants_GPa": {"C11": 113, "C12": 46.8, "C13": 40.5, "C33": 123, "C44": 24.2, "C14": -9.7}}, "structure": {"cell": {"a": 4.178, "c": 51.618}, "sites": [["Cd", "3a", 0, 0, 0], ["In", "3a", 0, 0, 0.1957], ["In", "3a", 0, 0, 0.3977], ["In", "3a", 0, 0, 0.5945], ["In", "3a", 0, 0, 0.7967], ["P", "3a", 0, 0, 0.0484], ["P", "3a", 0, 0, 0.2455], ["P", "3a", 0, 0, 0.4475], ["P", "3a", 0, 0, 0.8464], ["Se", "3a", 0, 0, 0.645]], "relaxed_in": "r²SCAN+rVV10", "starting_structure": "a calculated one, made by putting other elements into a structure from the Materials Project or the Crystallography Open Database and relaxing it with the learned potential PET-OMat"}, "ground_state": {"method": "r²SCAN+rVV10", "program": "dft", "energy_above_hull_meV_per_atom": 11, "magnetic_order": "none"}, "notes_on_the_results": {"notes": ["The longitudinal e is largest in size along c, at +0.11 C/m². Of that, −0.87 comes from the electrons with the atoms held, and +0.98 from the atoms' shifts, to which the vibration at 302 cm⁻¹ (81% P and 16% In, by kinetic energy) gives +0.55.", "A plate's most nearly longitudinal thickness vibration has a coupling k² of up to 0.1%, with the plate's normal along c. Along it, the static permittivity with the cell held is 12.2, and the stiffness against stretching is 123 GPa. A shear thickness vibration's k² is up to 0.2%, with the normal along (x, y, z) = (0.00, 0.57, 0.82). Its motion is along (x, y, z) = (0.00, 0.83, −0.56), with an e of 0.09 C/m² in size and a stiffness at zero field of 40.1 GPa. The static permittivity along that normal is 12.2.", "In a film that its substrate holds in the plane, the transverse coefficient e₃₁,f, which is the charge on its faces for a stretch in the plane, is up to 0.09 C/m² in size, with the film's normal along (x, y, z) = (0.00, −0.83, 0.55). With that normal, e₃₁,f is +0.09 C/m² for a stretch along (x, y, z) = (0.00, 0.55, 0.83), against −0.08 for one across that. Of the +0.09, −0.76 comes from the electrons with the atoms held, and +0.85 from the atoms' shifts. The harvesting figure e₃₁,f²/ε is up to 0.1 GPa, with the normal along (x, y, z) = (0.00, −0.83, 0.55), where the film's relative permittivity is 12.1.", "In size, the largest longitudinal d is 1.3 pC/N, along c. The largest voltage coefficient g of a plate with electrodes on its faces, which is d over the free crystal's permittivity, both along its normal, is 12.3 mV m/N, along c. The largest shear coefficient of any cut is 2.3 pC/N in size, with the field along (x, y, z) = (0.00, 0.56, 0.83), and the shear in a plane that contains the field. The hydrostatic coefficient, which is the polarisation that an equal pressure on all sides gives, is 0.1 pC/N in size. For a field along the polar axis, in whichever sense gives the larger result, the least of the three principal strain coefficients is −0.7 pC/N. That is no further from zero than its error of 0.8 pC/N, so its sign isn't settled.", "The electrons' and the atoms' parts largely cancel, so e and the figures that follow from it are rough.", "The remaining notes are on the crystal's structure and ground state.", "At its size, the gap in r²SCAN+rVV10 is typically 20 to 40% too narrow, by our tests, and can be under half the real one."]}, "run_times": {"this_property": ["r²SCAN+rVV10 finite-difference Γ-point phonons with their ground state (10 atoms, 121 k-points): 78 s on 16 vCPUs (AMD EPYC).", "r²SCAN DFPT permittivity and Born charges with their ground state (10 atoms, 121 k-points, 484-point k-mesh for the density and further k-points of its own for the field's response): 80 s on 16 vCPUs (AMD EPYC).", "r²SCAN+rVV10 single point with Berry-phase polarisation, 5 runs (10 atoms, 11×11×11 k-mesh): 1.8 to 4.1 min each on 16 vCPUs (AMD EPYC), summing to 16 min.", "Together these used 5.0 vCPU-hours."]}}